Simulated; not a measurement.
{"formula": "CuV2(P2O7)2", "space_group": "P2_1/c", "property": "refractive index and optical absorption", "method": {"name": "r²SCAN+U by independent particles, moved to HSE06's gap, without excitons, local fields, phonons or spin–orbit coupling", "program": "dft", "known_error": "We have no test on magnets, and in our tests on 54 other crystals with direct gaps over 1.2 eV, it missed the refractive index measured below the gap by 3% on average."}, "notes": ["HSE06 can hold up moments and open a false gap in a compound that is really a metal, as many with one d electron or a mixed valence are.", "The onsets share the error of HSE06's gap. In our tests on 44 magnetic insulators of 3d metals, HSE06 missed the measured gap, mostly an edge of absorption, by 0.7 eV on average, and was usually too wide.", "Coordinates of k are in the reciprocal axes of the conventional cell.", "The remaining notes are on the crystal's structure and ground state.", "r²SCAN+U can choose the wrong magnetic order, or give one to a crystal that really has none."], "caution": "Some of these results are doubtful; see the notes after them.", "values": {"refractive_index_at_long_wavelengths": 1.72, "electronic_permittivity": 2.94, "refractive_index_at_589_nm": 1.81, "refractive_index_at_589_nm_by_polarisation": {"nearly perpendicular to the bc plane": 1.76, "along b": 1.77, "at 7° from c": 1.9}, "birefringence_at_long_wavelengths": 0.045, "birefringence_at_589_nm": 0.145, "abbe_number": null, "onset_of_direct_absorption_at_1_per_μm_eV": 2.58, "onset_above_band_gap_eV": 0.03, "onset_of_direct_absorption_at_10_per_μm_eV": 2.6, "direct_absorption_at_589_nm_per_μm": 0, "efficiency_of_an_ideal_solar_cell_0.5_μm_thick_by_direct_absorption_percent": 9.0}, "structure": {"cell": {"a": 6.604, "b": 5.197, "c": 16.88, "beta": 111.15}, "sites": [["Cu", "2a", 0, 0, 0], ["V", "4e", 0.21, 0.2491, 0.8836], ["P", "4e", 0.1164, 0.2523, 0.6697], ["P", "4e", 0.4532, 0.232, 0.5964], ["O", "4e", 0.0132, 0.5309, 0.8828], ["O", "4e", 0.0359, -0.0067, 0.1185], ["O", "4e", 0.1251, 0.2198, 0.258], ["O", "4e", 0.2584, 0.2023, 0.0145], ["O", "4e", 0.3595, 0.2261, 0.6717], ["O", "4e", 0.375, 0.5643, 0.3817], ["O", "4e", 0.465, 0.035, 0.4092]], "relaxed_in": "r²SCAN+U (U = 1 eV on V)", "starting_structure": "a guess, made by putting other elements into another crystal's structure, and relaxing or resizing it with learned potentials"}, "ground_state": {"method": "r²SCAN+U", "program": "dft", "energy_above_hull_meV_per_atom": 0, "magnetic_order": "ferrimagnetic"}, "notes_on_the_results": {"notes": ["Every transition is moved up by 1.98 eV, which makes the least direct gap 2.58 eV, as in HSE06. The band gap in HSE06 is 2.55 eV, and without phonons nothing is absorbed between the two.", "The transition across r²SCAN+U's least direct gap, at a point near k = (0.33, 0.07, −0.22), is weak: its Kane energy 2|p|²/m is 0.04 eV, as a mean over polarisations. No transition at that point up to 3.0 eV higher has a mean Kane energy of 1 eV. But absorption is strong just above that gap, so the transition across the least direct gap doesn't describe the edge.", "The polarisations' onsets lie close together: their spread, from where one reaches 1 per μm to where all do, is 0.04 eV.", "Up to 10 eV, the mean ε₂, smoothed by 0.1 eV, has 5 peaks, of which the lowest in energy and the most prominent are 1.7 at 2.7 eV, 0.91 at 5.9 eV, 0.92 at 7.1 eV and 1.6 at 8.6 eV.", "The mean index rises by 0.4283 from 656 to 486 nm, for an Abbe number of 1.9, which doesn't count, since the crystal absorbs at or near those wavelengths.", "Sunlight (AM1.5G) offers 5.6 mA/cm² above the band gap of 2.55 eV, of which a film 500 nm thick on a mirror, with no reflection at its front, absorbs 4.4. With only the radiative loss of a perfect absorber with that gap, a film's efficiency would be 9.0%. That is as uncertain as the absorption near the edge.", "The shift exceeds the gap that it corrects, so the strength of the absorption near the edge is uncertain. Where that absorption is strong, the index is uncertain too, even at long wavelengths. In a magnet one shift for all transitions is crude, and those within an ion's own shell, which colour many such crystals, are missing.", "The remaining notes are on the crystal's structure and ground state.", "The crystal has moments on Cu, which has no U, and in our tests on such compounds the gap in r²SCAN+U was typically a third of HSE06's."]}, "run_times": {"this_property": ["HSE06 single point with band energies (42 atoms, 12 k-points, bands at 9 k-points, spin-polarised): 94 s on 16 vCPUs (AMD EPYC).", "r²SCAN+U single point with independent-particle optics (42 atoms, 80 k-points, 291 bands, k·p interpolation between the k-points, spin-polarised): 2.4 min on 16 vCPUs (AMD EPYC).", "r²SCAN+U single point with independent-particle optics (42 atoms, 80 k-points, 1 k-point for the optics, 73 empty bands, spin-polarised): 2.0 min on 16 vCPUs (AMD EPYC).", "Together these used 95 vCPU-minutes."]}}